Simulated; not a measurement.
{"formula": "FeSO4", "space_group": "Pnma", "property": "relaxed structure and ground state", "method": {"name": "MS2", "program": "VASP 6.6.1", "in_general": "The crystal is relaxed with density functional theory in VASP, a plane-wave PAW code, using MS2, a meta-GGA functional, with spin. DFT starts from a learned potential's guess (PET-MAD or PET-OMat) where that lies near the starting structure, and from the starting structure too where the guess goes far. A few collinear magnetic orders are tried wherever a moment survives, and the relaxation keeps the starting symmetry unless such an order lowers it. All this is at 0 K, for perfectly ordered crystals, without zero-point energy, spin–orbit coupling, a Hubbard U or long-range dispersion forces. VASP gives the energies, forces and stresses, and our own optimiser moves the atoms and the cell, with the stress corrected for the finite cutoff. In our tests, runs on one structure settled in states up to 0.17 eV per atom apart, and volumes were up to 8% too small."}, "values": {"volume_Å3_per_atom": 11.86, "density_g_per_cm3": 3.54, "formation_energy_eV_per_atom": -1.325, "band_gap_eV": 1.64, "least_direct_gap_eV": 1.65, "magnetic_order": "antiferromagnetic", "net_spin_moment_μB_per_formula_unit": 0.0, "largest_atomic_spin_moment_μB": 3.34}, "structure": {"cell": {"a": 8.715, "b": 6.808, "c": 4.799}, "sites": [["Fe", "4a", 0, 0, 0], ["S", "4c", 0.1773, 0.25, 0.4743], ["O", "4c", 0.1191, 0.25, 0.7647], ["O", "4c", 0.3492, 0.25, 0.4695], ["O", "8d", 0.1259, 0.07, 0.3338]], "relaxed_in": "MS2", "starting_structure": "a measured one from the Crystallography Open Database", "before_relaxation": {"space_group": "Pnma", "cell": {"a": 8.704, "b": 6.801, "c": 4.787}, "sites": [["Fe", "4a", 0, 0, 0], ["S", "4c", 0.1782, 0.25, 0.4766], ["O", "4c", 0.1222, 0.25, 0.7681], ["O", "4c", 0.3496, 0.25, 0.4686], ["O", "8d", 0.1259, 0.0708, 0.3377]]}}, "measured": ["Measured at an unlisted temperature: a = 8.704 Å, b = 6.801 Å and c = 4.787 Å (Weil, Acta Crystallographica E, 2007; COD 2216658). The relaxed volume is 0.5% larger. In the measured cell, the relaxed fractional coordinates put every atom within 0.04 Å of its measured place."], "notes_on_the_results": {"notes": ["Relaxed FeSO₄: space group Pnma, 24 atoms in the primitive cell, 11.86 Å³ per atom, 3.54 g/cm³", "Neighbours: Fe has 6 O (2 at 2.00, 2 at 2.16 and 2 at 2.29 Å) [FeO₆ octahedron, uneven bonds, angles 74 to 106°]. S has 4 O (2 at 1.47, 1 at 1.48 and 1 at 1.50 Å). O1 has 1 S at 1.48 Å and 2 Fe at 2.29 Å. O2 has 1 S at 1.50 Å and 2 Fe at 2.16 Å. O3 has 1 S at 1.47 Å and 1 Fe at 2.00 Å (S–O–Fe 137°). The shortest Fe–Fe distance is 3.40 Å.", "Formation energy: −1.325 eV per atom, from ferromagnetic bcc Fe (space group Im-3m), orthorhombic S₈ (space group Fddd) and O₂ molecules.", "Magnetism: antiferromagnetic, with no net moment. Spins are opposed in all of the Fe–Fe pairs at 3.40 Å and in none at 4.80 Å. The spins form alternating (010) layers, 3.4 Å apart. The moments within atomic spheres, whose radii are about 0.4 of each atom's shortest bond and so grow with it, are Fe ±3.34 μB.", "No state is clearly lower than this one, of those found from 13 collinear starts. On the structure relaxed from parallel spins, rougher runs with fewer k-points give the states these energies in meV per Fe, by the share of Fe–Fe pairs that are opposed: none at 3.40 Å, all at 4.80 Å and half at 4.97 Å, −11.0; half at 3.40 Å, none at 4.80 Å and half at 4.97 Å, −9.9; this order (all at 3.40 Å, none at 4.80 Å and none at 4.97 Å), −9.0; none at 3.40 Å, none at 4.80 Å and all at 4.97 Å, −7.5; parallel, 0. With the full k-points, and relaxed only where that promised a gain, this state lies 8.9 meV per Fe below parallel spins. Relaxing this order promised next to no gain, so its structure is the one to which the parallel start relaxed. The list leaves out further states, from −7.0 up.", "Band gap (MS2): 1.64 eV, indirect, from Γ to a point near k = (0, 0.5, 0.31). The least direct gap is 1.65 eV, at Γ. Here k is in the reciprocal axes of the conventional cell."]}, "run_times": {"this_calculation": ["VASP, MS2 single point, 8 runs (24 atoms, light settings): from 4.1 min (16 k-points) to 15 min (16 k-points, spin-polarised) on 4 vCPUs, summing to 1.7 h.", "VASP, MS2 single point, 14 runs: from 5.1 min (24 atoms, 16 k-points, spin-polarised, light settings) to 2.0 h (48 atoms, 54 k-points, spin-polarised) on 16 vCPUs, summing to 6.5 h.", "The learned potential PET-OMat, finite-difference Hessian to precondition DFT's relaxation, 3 runs (24 atoms): 8 to 19 s each on 4 vCPUs, summing to 37 s.", "VASP, MS2 relaxation, 3 runs (24 atoms, 24 k-points): from 7.6 min (3 steps) to 26 min (8 steps) on 16 vCPUs, summing to 58 min.", "VASP, MS2 single point with band energies (24 atoms, 96 k-points, bands at 140 k-points, spin-polarised): 39 min on 32 vCPUs (AMD EPYC).", "Together these used 147 vCPU-hours."]}}